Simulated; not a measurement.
{"formula": "La2HfN2Se2", "space_group": "I4/mmm", "property": "phonon spectrum", "method": {"name": "harmonic phonons by finite displacements in r²SCAN", "program": "Our DFT code for the forces and phonopy 4.13 for the interpolation, with our own scripts for the force constants and sums", "known_error": "In our tests of r²SCAN, 11 of 136 crystals with a measured structure had an imaginary mode, and in 7 crystals whose lowest mode was at 20i to 73i cm⁻¹, VASP's lay within 9 cm⁻¹ of it."}, "notes": ["The force constants are from frozen waves at 10 distinct wavevectors, on a superlattice that is at least 12 Å across.", "The LO–TO splitting is from Born charges and ε∞ found by perturbation theory in our DFT code with r²SCAN.", "The optical frequencies at Γ are without the shift of the longitudinal modes.", "The zone's boundary is listed only where a wave doubles the cell.", "The dispersion's lines are in the reciprocal axes of the conventional cell, and run from Γ up to the wave that doubles the primitive cell. A point with * is interpolated, which is least sure for the lowest branches, and can make a real mode imaginary. At ζ = 0 the longitudinal modes have their shift for that direction.", "A negative frequency is an imaginary one.", "Wavevectors q are in the reciprocal axes of the conventional cell.", "The values leave out spin–orbit coupling.", "The remaining notes are on the crystal's structure and ground state.", "The gap in r²SCAN is typically 20 to 30% too narrow, by our tests.", "With spin–orbit coupling a gap in r²SCAN is usually too narrow, so it needn't be nearer the real one than the gap without."], "caution": "Some of these results are doubtful; see the notes after them.", "structure": {"cell": {"a": 4.275, "c": 15.422}, "sites": [["La", "4e", 0, 0, 0.3867], ["Hf", "2a", 0, 0, 0], ["N", "4c", 0, 0.5, 0], ["Se", "4e", 0, 0, 0.1772]], "relaxed_in": "r²SCAN", "starting_structure": "a calculated one from the Alexandria database"}, "values": {"has_imaginary_modes": true, "most_imaginary_frequency_cm-1": -163, "most_imaginary_at": "q = (1/2, 1/2, 1/2)", "highest_frequency_cm-1": 814, "optical_frequencies_at_gamma_cm-1": [21, 21, 80, 80, 88, 101, 109, 109, 132, 132, 147, 147, 147, 158, 199, 344, 547, 547], "highest_longitudinal_frequency_at_gamma_cm-1": 625, "frequencies_at_zone_boundary_cm-1": {"q = (1/2, 1/2, 0)": [-163, 45, 64, 71, 76, 82, 110, 121, 122, 127, 136, 137, 176, 177, 224, 225, 280, 280, 482, 615, 814], "q = (1/2, 0, 1/2)": [-69, 63, 76, 92, 96, 98, 106, 110, 117, 118, 130, 156, 179, 184, 192, 254, 306, 316, 372, 522, 760], "q = (0, 0, 1)": [18, 18, 37, 37, 66, 71, 71, 94, 106, 120, 120, 123, 123, 137, 148, 148, 202, 215, 425, 548, 548]}, "dispersion_cm-1": {"(ζ, 0, 0)": {"ζ = 0": [0, 0, 0, 21, 80, 80, 88, 100, 101, 109, 132, 132, 146, 147, 147, 158, 199, 317, 344, 547, 625], "ζ = 1/4*": [-41, 39, 56, 86, 90, 93, 110, 112, 126, 128, 128, 139, 166, 171, 192, 195, 224, 329, 347, 545, 704], "ζ = 5/12*": [-70, 52, 84, 87, 91, 103, 108, 112, 118, 121, 124, 155, 177, 186, 190, 243, 304, 311, 370, 527, 755], "ζ = 1/2": [-69, 60, 79, 92, 96, 100, 104, 110, 117, 118, 129, 156, 180, 185, 191, 253, 306, 316, 372, 522, 760], "ζ = 3/4*": [-20, 67, 67, 80, 93, 93, 98, 118, 122, 122, 128, 141, 155, 173, 194, 200, 224, 322, 356, 544, 678], "ζ = 1": [18, 18, 37, 37, 66, 71, 71, 94, 106, 120, 120, 123, 123, 137, 148, 148, 202, 215, 425, 548, 548]}, "(ζ, ζ, 0)": {"ζ = 0": [0, 0, 0, 21, 80, 80, 88, 100, 101, 109, 132, 132, 146, 147, 147, 158, 199, 317, 344, 547, 625], "ζ = 1/8*": [30, 34, 42, 72, 77, 77, 97, 114, 120, 122, 130, 138, 158, 159, 162, 163, 196, 336, 356, 561, 665], "ζ = 1/4": [42, 48, 56, 70, 80, 91, 103, 115, 120, 122, 134, 144, 174, 182, 188, 195, 225, 316, 425, 588, 741], "ζ = 3/8*": [-111, 42, 65, 67, 72, 90, 101, 121, 127, 128, 133, 136, 177, 180, 213, 216, 266, 292, 469, 608, 796], "ζ = 1/2": [-163, 45, 64, 71, 76, 82, 110, 121, 122, 127, 136, 137, 176, 177, 224, 225, 280, 280, 482, 615, 814]}, "(0, 0, ζ)": {"ζ = 0": [0, 0, 0, 21, 21, 80, 80, 88, 109, 109, 118, 132, 132, 147, 147, 158, 199, 213, 423, 547, 547], "ζ = 1/4*": [13, 13, 21, 21, 22, 79, 79, 89, 110, 110, 116, 131, 131, 147, 147, 155, 199, 214, 423, 547, 547], "ζ = 1/2": [21, 21, 25, 25, 43, 76, 76, 91, 112, 113, 113, 129, 129, 148, 148, 149, 200, 214, 424, 547, 547], "ζ = 3/4*": [19, 19, 34, 34, 59, 72, 72, 93, 108, 117, 117, 126, 126, 141, 148, 148, 201, 215, 424, 548, 548], "ζ = 1": [18, 18, 37, 37, 66, 71, 71, 94, 106, 120, 120, 123, 123, 137, 148, 148, 202, 215, 425, 548, 548]}}, "density_of_states": {"bin_width_cm-1": 50, "percent_of_modes": [4, 21, 29, 16, 6, 4, 4, 2, 2, 1, 1, 3, 1, 1, 1, 2, 0], "percent_imaginary": 3.4}, "mean_frequency_cm-1": null, "zero_point_energy_meV_per_atom": null, "vibrational_entropy_J_per_K_mol_atoms": null, "isochoric_heat_capacity_J_per_K_mol_atoms": null}, "ground_state": {"method": "r²SCAN", "program": "our DFT code", "energy_above_hull_meV_per_atom": 29, "magnetic_order": "none"}, "notes_on_the_results": {"notes": ["There are imaginary modes at 5 of the 10 wavevectors that were calculated. The lowest calculated mode is 163i cm⁻¹ at q = (1/2, 1/2, 1/2). It has 100% of its kinetic energy on N, and moves the atoms mostly perpendicular to c. N moves furthest. So the crystal would distort at 0 K, unless zero-point motion prevents it. Heat can make such a structure stable, which harmonic phonons can't show.", "The sums over the modes don't count as values, since they need every mode to be real. With every imaginary mode, which is 3.4% of all, taken as a real one of the same size, the sums over the zone give a mean frequency of 198 cm⁻¹, a zero-point energy of 36.9 meV per atom, and at 298 K an entropy of 35.0 and a heat capacity of 22.4 J/(K·mol of atoms). The lowest gap in the spectrum runs from 482 to 522 cm⁻¹."]}, "run_times": {"this_property": ["Our DFT code, r²SCAN single point, 9 runs (7 atoms, 256 k-points): 14 to 42 s each on 4 vCPUs (AMD EPYC), summing to 5.1 min.", "Our DFT code, r²SCAN single point, 40 runs: from 15 s (14 atoms, 128 k-points) to 48 s (28 atoms, 64 k-points) on 16 vCPUs (AMD EPYC), summing to 23 min.", "Our DFT code, r²SCAN DFPT permittivity and Born charges with their ground state (7 atoms, 200 k-points, further k-points of its own for the field's response): 21 s on 16 vCPUs (AMD EPYC).", "phonopy, phonon spectrum and thermal properties from given force constants (7 atoms): 2 s on 4 vCPUs (AMD EPYC).", "phonopy, phonon density of states from given force constants (7 atoms): 2 s on 4 vCPUs (AMD EPYC).", "phonopy, phonon dispersion from given force constants (7 atoms): 1 s on 4 vCPUs (AMD EPYC).", "Together these used 6.5 vCPU-hours."]}}